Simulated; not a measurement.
{"formula": "RhTi2S4", "space_group": "C2/m", "property": "optical response and colour of a metal", "method": {"name": "r²SCAN", "program": "dft", "known_error": "In our tests on 21 metals, its reflectance near 633 nm missed the measured one by 4 percentage points in the median, but by 19 to 28 in copper, TiN and AuAl₂, and in an earlier test by 38 in VN."}, "notes": ["The spectrum is that of independent particles, without local fields or spin–orbit coupling. The free electrons' damping isn't calculated, but taken as 0.1 eV. The transitions between bands are smeared by 0.1 eV, and their lifetimes, which would smooth peaks and dips, are left out.", "A reflectance is a flat surface's at normal incidence, and the colour is that of its mirror reflection in daylight. They and ε are means over polarisations. The film is free-standing and has that mean ε, and the sunlight is AM1.5G. The sphere is far smaller than the wavelength, and a value for a range is a mean over photon energy. The dip is the lowest clear local minimum from 390 to 750 nm, and its place is only rough.", "The lowest plasmon is taken as the first energy at which ε₁ rises through zero with an ε₂ under 2, or under 5 if that zero is sharp. The strongest peak of energy loss can lie far higher. Over 8 eV ε₁ often grazes zero, so the plasmon can be many eV wide, and another zero could have counted. Its energy hasn't been tested against measurement."], "values": {"unscreened_plasma_energy_of_free_electrons_eV": 2.96, "least_unscreened_plasma_energy_over_polarisations_eV": 2.57, "polarisation_of_plasmon_and_onset": "in the direction in which the crystal conducts best", "lowest_plasmon_eV": 8.42, "interband_onset_eV": null, "reflectance_percent": {"450 nm": 35, "550 nm": 41, "633 nm": 46, "650 nm": 47}, "permittivity_at_633_nm": {"ε1": 0.1, "ε2": 13}, "dip_in_reflectance": {"wavelength_nm": 480, "reflectance_percent": 32}, "interband_ε2": {"0.5 eV": 40, "0.75 eV": 39, "1 eV": 27, "1.25 eV": 20, "1.5 eV": 18, "2 eV": 13, "3 eV": 10, "5 eV": 7.8}, "colour_CIELAB": {"L*": 70, "a*": 6, "b*": 8, "C*": 10}, "sunlight_absorbed_by_an_opaque_piece_percent": 50, "daylight_through_a_10_nm_film_percent": 41, "width_of_hyperbolic_range_eV": 0.0, "absorption_of_a_small_sphere_in_water_um2_per_um3": {"400 to 700 nm": 20, "700 to 1350 nm": 7.1}, "mean_interband_ε2_from_800_to_2500_nm": 29}, "structure": {"cell": {"a": 12.796, "b": 3.426, "c": 5.895, "beta": 116.49}, "sites": [["Rh", "2a", 0, 0, 0], ["Ti", "4i", 0.2575, 0, 0.2672], ["S", "4i", 0.1203, 0, 0.4526], ["S", "4i", 0.3726, 0, 0.0339]], "relaxed_in": "r²SCAN", "starting_structure": "a calculated one from the Alexandria database"}, "ground_state": {"method": "r²SCAN", "program": "dft", "energy_above_hull_meV_per_atom": 13, "magnetic_order": "none"}, "notes_on_the_results": {"notes": ["The free electrons' plasma energy is 2.96 eV (3.3 along a, 3.0 along b and 2.6 perpendicular to the ab plane). The plasmon is given for light polarised in the direction in which the crystal conducts best. That polarisation's ε₁ first rises through zero at 0.58 eV, but with an ε₂ of 41 that is too damped to count as a plasmon. The lowest zero that is sharp, or has little loss, is the plasmon at 8.42 eV.", "Up to 8 eV, the mean ε₂ of the transitions between bands has a local peak of 10 at 3.0 eV. For light polarised in the direction in which the crystal conducts best, the ε₂ of the transitions between bands is already over 1 at 0.3 eV, the lowest energy that is looked at, so no onset is given. A clear window, in which it stays under 1 just above the plasmon, is looked for only where the plasmon lies under 5 eV.", "At 633 nm, by axis, ε is −1.2 + 13i along b, −0.41 + 9.7i at 28° from c and 1.9 + 15i at 54° from a. Depending on the polarisation, the reflectance runs from 43 to 49%, a contrast of 6 points.", "Between 0.5 and 5 eV, a small sphere of it in water absorbs with its most prominent peak at 2.32 eV, where its cross-section for each volume is 24 μm² per μm³ and ε is −0.73 + 7.7i for the polarisation that absorbs most. By 5 eV that cross-section has risen further, to 51. The sphere's plasmon needs ε₁ near −3.5 and a small ε₂.", "From 0.44 eV to 2.37 eV, ε₁ is negative for one polarisation and positive for another, and that is the widest of several such stretches. But to count as hyperbolic it has to be larger in size than ε₂ in both, and no such range is 0.05 eV wide. Within that stretch it comes nearest at 0.85 eV, where ε is −15 + 39i along b and 12 + 30i along c."]}, "run_times": {"this_property": ["r²SCAN single point with independent-particle optics (7 atoms, 512 k-points, 256-point k-mesh for the optics, 84 bands, k·p interpolation between the k-points): 68 s on 4 vCPUs (AMD EPYC)."]}}